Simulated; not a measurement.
{"formula": "Y4Ni3Al", "space_group": "Pmm2", "property": "orbital make-up of the electronic states", "method": {"name": "r²SCAN, with Löwdin's projections of the states", "program": "our DFT code", "known_error": "In our tests on 61 crystals, our DFT code and VASP agreed within 0.05 eV on a centre and 1 point on a share nine times in ten, but another choice of orbitals often changes a share by 10 to 60% of itself, and typically moves a centre by 0.1 eV, or by 0.3 for an early metal's d and 0.7 for a metal's p."}, "notes": ["Our DFT code projects the states on free atoms' orbitals, made orthogonal by Löwdin's method, and our own script averages over energy, so counts and shares are approximate.", "A shell's centre is the mean energy of the middle 80% of its filled states, over all its element's atoms, and its marks are the means around their 10% and 90% points. Its count includes its share of the bonds, so a formally empty shell has one too.", "Energies are from the Fermi level, and states are counted down to −12 eV, or −17 for Y 4d and Al 3p. A shell may have gaps between its marks, so its centre is a mean and needn't be a level. Weight in a distant band can pull a mark far out, and the centre too.", "Densities of states are of both spins, and are converged to about 5%, except beside narrow peaks and in dips. Those at the Fermi level are averaged over about 0.1 eV, so beside a steep edge they take in its tail.", "The rest of the states lies in shells that aren't named, such as most elements' outer s, or in no orbital, as between the atoms. Most metals' empty p shells aren't projected on, so their neighbours' counts and shares take in part of that weight.", "The d shell of Y is wide enough to take in part of the neighbours' states, so its weight in the filled states and at the Fermi level can be too high."], "structure": {"cell": {"a": 3.795, "b": 4.3, "c": 10.414}, "sites": [["Y", "1a", 0, 0, 0], ["Y", "1b", 0, 0.5, 0.3045], ["Y", "1c", 0.5, 0, 0.5129], ["Y", "1d", 0.5, 0.5, 0.7757], ["Ni", "1a", 0, 0, 0.7096], ["Ni", "1b", 0, 0.5, 0.5788], ["Ni", "1c", 0.5, 0, 0.2162], ["Al", "1d", 0.5, 0.5, 0.0845]], "relaxed_in": "r²SCAN", "starting_structure": "a calculated one from the Alexandria database"}, "values": {"filled_shells": {"Y 4d": {"electrons_per_atom": 2.1, "centre_eV": -1.85, "lower_mark_eV": -3.8, "upper_mark_eV": -0.3}, "Ni 3d": {"electrons_per_atom": 8.9, "centre_eV": -1.82, "lower_mark_eV": -2.6, "upper_mark_eV": -1.0}, "Al 3p": {"electrons_per_atom": 2.4, "centre_eV": -1.99, "lower_mark_eV": -4.0, "upper_mark_eV": -0.4}}, "states_at_the_fermi_level_per_eV_per_atom": 0.65, "mean_states_per_eV_per_atom_in_ranges_from_the_fermi_level": {"−1.5 to 0 eV": 1.15, "−0.3 to 0 eV": 0.71, "0 to 0.3 eV": 0.9, "0 to 1.5 eV": 0.93}, "shares_at_the_fermi_level_percent": {"Y 4d": 56, "Ni 3d": 17, "Al 3p": 11, "the rest": 16}, "states_at_the_fermi_level_per_eV_per_atom_of_its_element": {"Y 4d": 0.72, "Ni 3d": 0.3, "Al 3p": 0.57}}, "ground_state": {"method": "r²SCAN", "program": "our DFT code", "energy_above_hull_meV_per_atom": 58, "magnetic_order": "none"}, "notes_on_the_results": {"notes": ["Within 1.5 eV of the Fermi level the density of states, per eV and atom and averaged over about 0.1 eV, is highest (2.24) at the lower end of that range. Within 1.5 eV of the Fermi level it is lowest (0.65) at the Fermi level."]}, "run_times": {"this_property": ["Our DFT code, r²SCAN single point with density of states (8 atoms, 288 k-points, 1,785-point k-mesh for the density of states): 38 s on 16 vCPUs (AMD EPYC)."]}}